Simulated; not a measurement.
{"property": "adsorption energy", "adsorbate": "Br", "adsorbate_name": "bromine atom", "adsorbate_formula": "Br", "surface": "bare monoclinic ZrO₂(-111)", "series": ["Adsorption of single atoms on bare monoclinic ZrO₂(-111), changing the element", "Adsorption of Br on bare oxides, changing the oxide"], "definition": "The energy of the slab with one adsorbate, less those of the relaxed clean slab and the free adsorbate, so that a negative one means binding. It has no zero-point, thermal or spin–orbit term.", "method": "Plane-wave PAW DFT, with a dipole correction and Gaussian smearing of 0.01 eV, extrapolated to none. r²SCAN+rVV10 relaxed the slabs at a cutoff of 570 eV with the Γ point. rev-vdW-DF2, RPBE-D3, HSE06-D3 and ωB97M-V are self-consistent single points on those structures, at 510 eV (570 for ωB97M-V). D3 is the dftd3 library's, with zero damping for RPBE and Becke–Johnson damping for HSE06. The free adsorbate is in a box, at Γ. The DFT code's cutoffs are the middle of a smooth edge, and its single points have its search for lower electronic states. Its runs with the adsorbate are spin-polarised, with the total moment held.", "slab": "The slab was cut from the bulk crystal, with 3 trilayers, of which the lowest is held. Its back is bare and relaxed. Its cell has 72 O and 36 Zr, and one adsorbate on one side, which is 0.75 per nm².", "search": "The learned potential PET-MAD with D3 proposed poses from 64 starts and 8 further moves. DFT took a few steps in 5 trials, and went on to relax 2. The search didn't look for reactions with the surface or for sites beneath it, which may lie lower. Starts were put in contact, so a barrier may lie between the gas and a structure here.", "known_errors": "Against 25 measured energies of small molecules on bare MgO, TiO₂ and ZnO, r²SCAN+rVV10 passed our check. It missed them by 0.12 eV on average (20% of their mean), always binding too strongly, and changes between like cases by 0.08 eV (23%). The other methods' errors in the energies were 9% in rev-vdW-DF2, 17% in RPBE-D3, 24% in HSE06-D3 and 19% in ωB97M-V. None of those adsorbates had Br, so this case counts as unchecked. In 76 adsorptions of molecules on silicon and, less often, its oxide and nitride, mostly weak ones, the mean differences from our values corrected to CCSD(T) were 8% (0.05 eV) for r²SCAN+rVV10, 10% for rev-vdW-DF2, 12% for ωB97M-V, 15% for RPBE-D3 and 17% for HSE06-D3. In 70 random cases, two searches that were at least as thorough as this one differed by over 0.05 eV in five (by up to 1.2 eV, or about 50%), and in a sixth only one of them found a minimum with the molecule whole. So a lower structure is missed in a few per cent or more. In 25 cases, 1.3 to 2 times the area moved the energy by 0.02 eV on average (1%), and 0.19 at most. In 27 cases on nine crystalline faces, a slab half as thick again moved it by 0.01 eV on average (1%) and 0.08 at most, but on rutile TiO₂(110) the thickness moved it by up to 0.3 eV (12%).", "adsorption_energy_eV": {"r²SCAN+rVV10": -1.31, "rev-vdW-DF2": -1.22, "RPBE-D3": -0.99, "HSE06-D3": -1.25, "ωB97M-V": -0.92}, "agreement": "The 5 functionals agree on the sign. They span 0.39 eV, or 30% of r²SCAN+rVV10's value.", "the_same_from_half_of_Br2_eV": {"r²SCAN+rVV10": -0.14, "rev-vdW-DF2": 0.02, "RPBE-D3": 0.13, "HSE06-D3": -0.1, "ωB97M-V": 0.1}, "in_r²SCAN+rVV10": {"geometry": {"about": "A bond here is a distance within 0.4 Å of the sum of two covalent radii, or 0.3 Å with H.", "binding": "It is bonded to 2 Zr of the surface.", "bonds_to_the_surface": {"adsorbate Br to surface Zr (which had bonds to 6 O)": {"ang": [2.87, 3.09], "bond_index_ICOBI": [0.34, 0.21]}}, "height_of_its_lowest_Br_over_the_outermost_O_ang": 1.21, "largest_move_in_the_slab_but_for_H_ang": {"O": 0.2}, "shortest_distance_to_its_periodic_images_ang": 11.97}, "parts_of_the_energy_eV": {"straining_the_slab": 0.35, "joining_the_two_in_those_shapes": -1.66}, "rVV10's_term_within_the_whole_eV": -0.2, "bader_charges_e": {"net_on_the_adsorbate's_atoms": -0.34, "at_its_closest_bonds_before_and_after": {"surface Zr (which had bonds to 6 O)": [2.65, 2.64]}}, "shift_of_the_vacuum_level_on_adsorption_eV": 0.1, "moments_muB": {"free_adsorbate": 1.0, "clean_slab": 0.0, "slab_with_the_adsorbate": 1.0, "of_which_on_the_adsorbate_by_hirshfeld": 0.47, "largest_on_an_atom_of_the_slab": {"O": 0.46}}, "vibrations": {"about": "Harmonic and unscaled. The slab is fixed but for atoms bonded to the adsorbate (unless 6.5 or more times as heavy as their partner), so some modes are partly the slab's. The zero-point change is with all of it fixed. The adsorbed list has only modes with over 12% of their kinetic energy on the adsorbate. Modes against the surface are rough, and those under 100 cm⁻¹ aren't listed.", "adsorbed_per_cm": [138], "change_of_zero_point_energy_on_adsorption_eV": 0.02}, "other_relaxed_structures": [{"binding": "It is bonded to 1 Zr of the surface.", "closest_bonds": ["adsorbate Br to surface Zr (which had bonds to 6 O), 2.79 Å"], "energy_from_the_same_zero_eV": -1.07}], "structure": {"about": "In Å, from the slab's nearest atom, with z along the outward normal.", "cell_ang": [[11.97, 0.0, 0.0], [-4.981, 11.115, 0.0], [0.0, 0.0, 26.0]], "adsorbate": ["Br -1.03 1.21 1.85"], "nearest_atoms_of_the_slab": ["O 0.00 0.00 0.00", "Zr -2.04 0.52 -0.75", "Zr 1.11 2.05 -0.22", "O -0.04 3.95 0.16", "O -0.78 2.06 -1.47", "O -3.20 2.33 -0.68", "O -3.94 -0.01 -0.28", "O 2.63 1.12 0.65", "Zr -1.93 3.97 -0.81", "O -1.57 -1.50 -1.29"]}}, "orbital_levels_from_the_vacuum_eV": {"about": "A thin slab's edges differ from a thick crystal's, and may be those of either face. An empty level within 1.2 eV of the vacuum is left out.", "r²SCAN+rVV10": {"clean_slab_over_the_whole_zone": {"highest_filled": -6.85, "lowest_empty": -2.74}, "free_adsorbate": {"highest_filled": -7.73, "lowest_empty": -6.78}, "with_the_adsorbate_on_the_mesh": {"highest_filled": -6.98, "lowest_empty": -5.69, "shares_of_those_on_the_adsorbate": [0.0, 0.47]}}, "HSE06": {"clean_slab_over_the_whole_zone": {"highest_filled": -7.54, "lowest_empty": -2.34}, "free_adsorbate": {"highest_filled": -8.35, "lowest_empty": -6.3}, "with_the_adsorbate_on_the_mesh": {"highest_filled": -7.65, "lowest_empty": -5.26, "shares_of_those_on_the_adsorbate": [0.0, 0.48]}}}, "runs_below": "They are those on the slab with its adsorbate, and any that ran out of memory. The references' had like inputs, and are left out with their warnings. The first steps were stopped after six on purpose, which the DFT code can call a failure.", "run_times": ["search for poses with the learned potential PET-MAD-S 1.6.0 and D3 (109 atoms): 498 s on 16 vCPUs (AMD EPYC).", "r²SCAN+rVV10 first steps from several poses in the DFT code, 2 runs (109 atoms): 241 to 1,299 s each on 8 vCPUs (AMD EPYC, Intel Xeon).", "r²SCAN+rVV10 relaxation, 2 runs (109 atoms): 102 to 217 s each on 8 vCPUs (AMD EPYC, Intel Xeon).", "r²SCAN+rVV10 forces at displaced structures, for vibrations, in the DFT code (109 atoms): 1,849 s on 8 vCPUs (Intel Xeon).", "r²SCAN+rVV10 single point, 2 runs (109 atoms): 332 to 538 s each on 8 vCPUs (Intel Xeon).", "rev-vdW-DF2 and RPBE single points (109 atoms): 267 s on 8 vCPUs (AMD EPYC).", "HSE06 single point (109 atoms): 2,092 s on 8 vCPUs (Intel Xeon).", "run in the DFT code that needed more memory: 3,375 s on 8 vCPUs (Intel Xeon).", "ωB97M-V single point (109 atoms): 10,020 s on 16 vCPUs (Intel Xeon)."]}